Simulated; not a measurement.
{"formula": "YPd4Ge2", "space_group": "P4_2/mnm", "property": "plasma frequency and Fermi velocity", "method": {"name": "r²SCAN", "program": "The DFT code and BoltzTraP2 26.3.1", "known_error": "In our tests on 28 metals, its plasma frequencies missed the measured ones by 13% in the median and were mostly too high, most of all in the magnets Fe and FeSn, at 1.7 and 2.6 times the measured."}, "notes": ["BoltzTraP2 interpolated the bands from 576 irreducible k-points. The sums over the Fermi surface are at 300 K, without spin–orbit coupling. The plasma frequency is Drude's, unscreened. All electrons are taken to have one mean free path λ, which isn't calculated. Correlations that make electrons heavier are left out."], "structure": {"cell": {"a": 7.875, "c": 3.843}, "sites": [["Y", "2a", 0, 0, 0], ["Pd", "8i", 0.1732, 0.5776, 0], ["Ge", "4f", 0.2768, 0.2768, 0]], "relaxed_in": "r²SCAN", "starting_structure": "a calculated one from the Alexandria database"}, "values": {"plasma_frequency_eV": 3.81, "rms_fermi_velocity_1e5_m_per_s": 4.69, "resistivity_times_mean_free_path_1e-16_ohm_m2": 17.2, "lowest_plasma_frequency_eV": 3.43, "highest_plasma_frequency_eV": 4.47, "resistivity_times_mean_free_path_along_best_axis_1e-16_ohm_m2": 13.8, "resistivity_times_mean_free_path_along_worst_axis_1e-16_ohm_m2": 19.5}, "ground_state": {"method": "r²SCAN", "program": "dft", "energy_above_hull_meV_per_atom": 20, "magnetic_order": "none"}, "notes_on_the_results": {"notes": ["The plasma frequency is 3.43 eV in the ab plane and 4.47 along c, with a root mean square of 3.81. On their own k-mesh, these sums have 0.43 states per eV and atom at the Fermi level.", "The resistivity times λ is 19.5 × 10⁻¹⁶ Ω m² in the ab plane and 13.8 along c, with a harmonic mean of 17.2."]}, "run_times": {"this_property": ["r²SCAN single point with band energies (14 atoms, 180 k-points, bands at 42 k-points): 22 s on 4 vCPUs (AMD EPYC).", "r²SCAN single point with band energies, 6 runs (14 atoms, 180 k-points): from 10 s (bands at 100 k-points) to 28 s (bands at 576 k-points) on 16 vCPUs, summing to 1.9 min.", "BoltzTraP2, band interpolation and Boltzmann transport, 4 runs (14 atoms, 7 bands): from 3 s (42 irreducible k-points) to 6 s (576 irreducible k-points) on 4 vCPUs (Intel Xeon), summing to 16 s.", "Together these used 33 vCPU-minutes."]}}